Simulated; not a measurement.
{"step": "Ta(CH3)3Cl2* + AlI2* → Ta(CH3)3Cl* + AlClI2*", "face": "Al₃Ta(110)", "about": "Part of a network of reactions for the thermal atomic layer deposition of Al3Ta on itself. The slab was cut from the crystal at rev-vdW-DF2's lattice (a = 3.846, c = 8.550 Å), and is 8.1 Å thick, with its lowest 57% of atoms held and Al outermost. In rev-vdW-DF2 it had the lowest surface energy of 23 endings of 9 low-index faces that aren't polar, each in its smallest cell, at chemical potentials midway between those of the film's equilibria with its two neighbouring solids. In rev-vdW-DF2's tests of this slab with Cl, CO and an adatom, a finer k-mesh than the energies' moved an energy of adsorption by up to 0.01 eV (0.7%), a wider cell (where the site was the same) by 0.01 eV (0.6%), and more held layers by 0.04 eV (2.3%), where the percentages are of those energies' mean size.", "method": "Plane-wave PAW DFT in our DFT code. rev-vdW-DF2 made the structures and vibrations, from starts that learned potentials proposed, and r²SCAN+rVV10, optB88-vdW and RPBE are single points on those structures. optB88-vdW is close kin to rev-vdW-DF2, so their agreement shows little, and RPBE has no dispersion, so it binds large fragments too weakly. A star marks what is adsorbed. Each fragment is alone in its cell on a clean face, where a film that grows is crowded and rough. Energies are electronic, with no zero-point energy unless they say so. The slab is Al66Ta18, with its lowest 48 atoms held, in a cell of 1.40 nm² by 27.5 Å, with a dipole correction. Its k-mesh is 2×2 shifted for structures and 3×3 for energies, which are extrapolated from a Gaussian smearing of 0.2 eV. Each energy had a search for lower electronic states. rev-vdW-DF2's also tested for a magnet, and the other methods have spin only where it found one. Wavenumbers are with the slab held still, so by the reduced mass the stretch of a bond to one of its atoms is too low, by up to about half where that atom is much the lighter. Reactants and products are each at their lowest found, and apart, from runs that aren't among those timed here. For a metal complex that any cycle doses, a whole silane, H2, O2, O3 and N2O, that is only among the forms in which it lands from the gas. Atoms count as bonded within 1.22 times the sum of their covalent radii plus 0.1 Å, and hollows of different stacking aren't told apart.", "search": "The learned potential PET-MAD began 18 scans and 40 guesses with the bonds half made, and refined the lowest, which it also tried at 24 other places. Another learned potential climbed from 32 copies of the lowest tops. DFT tried 3 of the lowest paths, and a lower one may exist. Moves between sites and conformers are taken to be faster than the step. One calculator jumped between all these structures, which is the likely cause of any warning on its trajectory's energy.", "known_errors": ["Against 15 barriers of small molecules on Ru, Rh, Ir and NiAl, derived from measurements (three are those of functionals that match molecular beams, one of them RPBE), the mean absolute error was 0.41 eV (46% of the mean size) in rev-vdW-DF2, 0.50 (55%) in r²SCAN+rVV10, 0.35 (39%) in optB88-vdW and 0.16 (18%) in RPBE. On average rev-vdW-DF2 put the 7 from the gas 0.56 eV (77%) too low, the 5 splittings on the surface 0.29 eV (31%) too low and the 3 recombinations 0.28 eV (22%) too high. In rev-vdW-DF2, 29 differences between them of over 0.2 eV (0.87 on average) were 58% off, and 86% had the right sign. So rev-vdW-DF2 missed our pass mark (0.2 eV and 25%, with differences under 50% off and 85% right in sign). RPBE met it. Trends between faces are barely tested. No measured case had a halogen, a precursor or a large ligand, or was on Mo or a silicide.", "In all 26 whole reactions that were checked against tabulated enthalpies (of metal halides, carbonyls and RuO₄), all four methods put the way from the gaseous precursor to the film too far uphill, by a mean 1.6 to 1.9 eV a molecule (47% to 57% of the mean size). Their spread doesn't show this error, and how it's shared among the steps is unknown.", "A random 162 steps were searched again on PET-MAD alone, about three times as hard and from another seed. In rev-vdW-DF2 its top was over 0.1 eV lower (about 14% of a typical barrier) in 24, and that much higher in 11. Only 10 of the lower ones were converged saddles that lead to the products, and those were at most 0.5 eV lower.", "As a test of the program alone, VASP made r²SCAN+rVV10 single points on the same structures for 1099 steps of smaller fragments without spin. Its barriers differed from our DFT code's by a mean 0.004 eV (0.6% of their mean size), and by at most 0.03."], "outcome": "On the lowest proposed path DFT couldn't converge this step's saddle, so the barrier is only an estimate, which may be too high or too low. The top is no stationary point: DFT relaxed it with its reacting coordinates held where PET-MAD's path was highest, and with springs on any other bond within the adsorbate that was about to part. Its distances from the slab were held too, as a first relaxation slid away from that point or was otherwise unsound. ", "reaction_energy_eV": {"rev-vdW-DF2": -2.22, "r²SCAN+rVV10": -2.3, "optB88-vdW": -2.05, "RPBE": -1.33, "range": "0.97 eV, 49% of their mean size (0.25 eV without RPBE)", "signs": "agree"}, "in_rev-vdW-DF2": {"apart": {"Ta(CH3)3Cl2*": "Cl to 1 Al", "AlI2*": "Al to 4 Al and 1 Ta; I to 1 Al (×2)", "AlClI2*": "Al to 4 Al and 1 Ta; Cl to 1 Al; I to 1 Al (×2)", "Ta(CH3)3Cl*": "Ta to 4 Al and 1 Ta; C to 1 Al (×3); Cl to 1 Al"}, "at_the_top": {"bonds_to_the_slab_Å": {"Cl15–Al(s)": [2.39], "Al16–Ta(s)": [2.67], "Al16–Al(s)": [2.94, 2.96, 3.0, 3.02], "I17–Al(s)": [2.81]}, "own_bonds_Å": {"Ta1–C2": 2.11, "Ta1–C6": 2.11, "Ta1–C10": 2.11, "Ta1–Cl14": 2.27, "Cl15–Al16": 2.41, "Al16–I17": 2.78, "Al16–I18": 2.61}, "bader_charge_e": -0.82, "bader_charges_e": {"Ta1": 2.08, "C2": -0.52, "C6": -0.52, "C10": -0.49, "Cl14": -0.55, "Cl15": -0.89, "Al16": 1.24, "I17": -0.72, "I18": -0.7}, "work_function_eV": {"clean": 4.01, "with_it": 3.85}, "d_band_centre_of_the_bonded_atoms_when_clean_eV": 0.47, "moment_of_the_cell_μB": 0.63, "largest_move_of_a_slab_atom_Å": 0.1, "wavenumbers_cm-1": "12i 7 17 21 30 34 37 51 57 61 75 77 92 95 106 116 121 135 143 148 155 158 177 238 269 315 349 375 382 445 474 484 526 550 553 560 1143 1147 1156 1320 1334 1337 1342 1353 1357 2860 2871 2898 2928 2937 2939 2957 2970 2982"}}, "notes": ["Ta(CH3)3Cl2* is taken as it lands from the gas, with no full bond from its Ta to the slab. A form with one may be much lower, and may be the one in which it lands on another face."], "run_times": ["a search for a fragment's poses with the learned potential PET-MAD (99 atoms): 643 s on 16 vCPUs (AMD EPYC).", "a search for a step's saddles with the learned potential PET-MAD (102 atoms): 1,910 s on 16 vCPUs (AMD EPYC).", "rev-vdW-DF2 search for a saddle and its ends in our DFT code, with the learned potential PET-MAD choosing the steps (102 atoms): 7,718 s on 16 vCPUs (Intel Xeon).", "rev-vdW-DF2 relaxation of a slab in our DFT code (84 atoms): 35 s on 16 vCPUs (AMD EPYC).", "rev-vdW-DF2 single point on a slab in our DFT code, with a search for lower electronic states, 2 runs (84 atoms): 17 to 232 s each on 16 vCPUs (AMD EPYC).", "r²SCAN+rVV10 single point on a slab in our DFT code, with a search for lower electronic states (84 atoms): 101 s on 16 vCPUs (AMD EPYC).", "optB88-vdW single point on a slab in our DFT code, with a search for lower electronic states (84 atoms): 38 s on 16 vCPUs (AMD EPYC).", "RPBE single point on a slab in our DFT code, with a search for lower electronic states (84 atoms): 43 s on 16 vCPUs (AMD EPYC).", "searches for saddles and their ends with a learned potential, and not DFT (102 atoms): 28 s on one shared H100.", "rev-vdW-DF2 relaxation of a held top in our DFT code, with the learned potential PET-MAD choosing the steps (102 atoms): 129 s on 16 vCPUs (AMD EPYC).", "rev-vdW-DF2 single point on a slab in our DFT code, with a search for lower electronic states (102 atoms): 205 s on 32 vCPUs (AMD EPYC).", "r²SCAN+rVV10 single point on a slab in our DFT code, with a search for lower electronic states (102 atoms): 1,518 s on 32 vCPUs (Intel Xeon).", "optB88-vdW single point on a slab in our DFT code, with a search for lower electronic states (102 atoms): 189 s on 32 vCPUs (AMD EPYC).", "RPBE single point on a slab in our DFT code, with a search for lower electronic states (102 atoms): 163 s on 32 vCPUs (Intel Xeon).", "rev-vdW-DF2 force constants of an adsorbate by finite differences in our DFT code, 3 runs (102 atoms): 971 to 5,576 s each on 16 vCPUs (AMD EPYC, Intel Xeon)."]}